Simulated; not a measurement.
{"formula": "Sc3Cu4", "space_group": "I4/mmm", "property": "orbital make-up of the electronic states", "method": {"name": "r²SCAN, with Löwdin's projections of the states", "program": "our DFT code", "known_error": "In our tests on 61 crystals, our DFT code and VASP agreed within 0.05 eV on a centre and 1 point on a share nine times in ten, but another choice of orbitals often changes a share by 10 to 60% of itself, and typically moves a centre by 0.1 eV, or by 0.3 for an early metal's d and 0.7 for a metal's p."}, "notes": ["Our DFT code projects the states on free atoms' orbitals, made orthogonal by Löwdin's method, and our own script averages over energy, so counts and shares are approximate.", "A shell's centre is the mean energy of the middle 80% of its filled states, over all its element's atoms, and its marks are the means around their 10% and 90% points. Its count includes its share of the bonds, so a formally empty shell has one too.", "Energies are from the Fermi level, and states are counted down to −12 eV, or −17 for Sc 3d. A shell may have gaps between its marks, so its centre is a mean and needn't be a level. Weight in a distant band can pull a mark far out, and the centre too.", "Densities of states are of both spins, and are converged to about 5%, except beside narrow peaks and in dips. Those at the Fermi level are averaged over about 0.1 eV, so beside a steep edge they take in its tail.", "The rest of the states lies in shells that aren't named, such as most elements' outer s, or in no orbital, as between the atoms. Most metals' empty p shells aren't projected on, so their neighbours' counts and shares take in part of that weight.", "The d shell of Sc is wide enough to take in part of the neighbours' states, so its weight in the filled states and at the Fermi level can be too high.", "The remaining notes are on the crystal's structure and ground state.", "r²SCAN can give a metal moments that are too large, or that the real one lacks, and can choose the wrong order."], "caution": "The crystal's structure or ground state is in some doubt; see the notes after the results.", "structure": {"cell": {"a": 3.293, "c": 20.99}, "sites": [["Sc", "2a", 0, 0, 0], ["Sc", "4e", 0, 0, 0.302], ["Cu", "4e", 0, 0, 0.1283], ["Cu", "4e", 0, 0, 0.4313]], "relaxed_in": "r²SCAN", "starting_structure": "a calculated one from the Alexandria database"}, "values": {"filled_shells": {"Sc 3d": {"electrons_per_atom": 2.0, "centre_eV": -1.63, "lower_mark_eV": -4.2, "upper_mark_eV": -0.3}, "Cu 3d": {"electrons_per_atom": 9.7, "centre_eV": -3.22, "lower_mark_eV": -4.0, "upper_mark_eV": -2.4}}, "states_at_the_fermi_level_per_eV_per_atom": 0.5, "mean_states_per_eV_per_atom_in_ranges_from_the_fermi_level": {"−1.5 to 0 eV": 0.58, "−0.3 to 0 eV": 0.53, "0 to 0.3 eV": 0.44, "0 to 1.5 eV": 0.48}, "shares_at_the_fermi_level_percent": {"Sc 3d": 60, "Cu 3d": 6, "the rest": 35}, "states_at_the_fermi_level_per_eV_per_atom_of_its_element": {"Sc 3d": 0.7, "Cu 3d": 0.05}}, "ground_state": {"method": "r²SCAN", "program": "our DFT code", "energy_above_hull_meV_per_atom": 73, "magnetic_order": "antiferromagnetic", "kind_of_order_is_decided_in_this_method": false}, "notes_on_the_results": {"notes": ["Within 1.5 eV of the Fermi level the density of states, per eV and atom and averaged over about 0.1 eV, is highest (0.92) at +0.95 eV. It stays above half of that from +0.78 to +1.28 eV. Within 1.5 eV of the Fermi level it is lowest (0.28) at +0.55 eV.", "The remaining notes are on the crystal's structure and ground state.", "The magnetic order is undecided, since the lowest states are too close to rank with confidence."]}, "run_times": {"this_property": ["Our DFT code, r²SCAN single point with density of states (14 atoms, 363 k-points, 1,600-point k-mesh for the density of states, spin-polarised): 83 s on 16 vCPUs (AMD EPYC)."]}}